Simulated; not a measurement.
{"material": "amorphous Ge₂Ta₂O₉ on GaN", "family": "amorphous insulators on GaN and silicon carbide", "design": {"channel": "GaN", "host": "Ge", "guest": "Ta", "share": 0.5, "nitrogen": 0}, "what": "one periodic stack of amorphous Ge₂Ta₂O₉ and GaN(0001), with two interfaces", "formula": "Ga120Ta16Ge16H18N120O81", "method": "Quenched from the melt with the learned potential PET-MAD, and partly relaxed in r²SCAN with the channel's inner planes held. The barriers use this stack's line-up, HSE06 edges for the channel, and dielectric-dependent PBE0 edges for the vibrating glass. The channel is two mirrored halves, whose backs are capped with hydrogen and face each other across a gap.", "check_against_measurements": {"summary": "Barriers for holes were compared with 18 photoemission values from three groups, mostly of simple oxides on GaN. A change of insulator within one group's values was 0.63 eV off, against 1.03 eV for predicting no change, but among the metal oxides alone it was hardly better than predicting no change. Barriers for electrons failed the same check (1.6 eV off, no better than no change), and oxynitrides, the interface's own dipole and the other properties are unchecked.", "properties": {"barrier for holes": {"bar": "missed, with an error in a change of 0.63 eV, where 0.5 was allowed and predicting no change gives 1.03", "least_change_taken_as_resolved": "0.65 eV"}}, "failed": {"barrier for electrons": "an error in a change of 1.63 eV, against a bar of 0.50 and 1.60 for predicting no change"}}, "known_limit": "Against 12 measured cases on GaN and SiC, ten of this method's conduction edges were within about 0.8 eV, as often high as low. MgO's was about 3 eV too low, and that of an oxide of Al and Ti 1.5 eV too high. So a change in the barrier for electrons between insulators was no better than predicting none.", "caveats": ["By our own rule, a cell is partly crystallised if its cations' strongest Bragg peak is over half a perfect crystal's. Glassy ones have 0.15 to 0.4 of it, and some lie between.", "The hybrid's gaps of these glasses can miss those of real films by about 2 eV either way. Silica's is 9.9 eV against a measured 8.9 (Afanas'ev and Stesmans, 2000), and MgO's barriers on GaN are 2.3 eV for holes and 0.1 for electrons, against a measured 1.2 and 2.8 (Supardan and colleagues, 2019)."], "against_photoemission": "This very pair wasn't compared. In the check's Ta₂O₅ on GaN, the insulator's conduction edge over the channel's valence edge is 0.78 eV above one group's measured value, and the barrier for holes is 0.44 eV above one group's measured value. This design may miss by another amount.", "quench_ps": 13.8, "partly_crystallised": false, "strongest_bragg_peak_of_the_cations": 0.248, "barriers_ev": {"electrons": 2.217, "holes": 1.088}, "r2scan_gap_at_one_k_point_ev": 1.998, "largest_force_left_ev_angstrom": 0.097, "structure_from_learned_potential": {"lattice_angstrom": [[9.567, 5.524, 0.0], [-9.567, 5.524, 0.0], [0.0, 0.0, 46.603]], "sites_fractional": [["Ga", 0.0013, 0.5046, 0.6024], ["Ga", 0.1648, 0.8425, 0.603], ["Ga", 0.0046, 0.0084, 0.5982], ["Ga", 0.1655, 0.3346, 0.5977], ["Ga", 0.3332, 0.6675, 0.6014], ["Ga", 0.3433, 0.1714, 0.602], ["Ga", 0.5009, 0.5002, 0.6021], ["Ga", 0.6662, 0.8357, 0.6022], ["Ga", 0.4957, 0.9986, 0.602], ["Ga", 0.676, 0.3376, 0.6062], ["Ga", 0.8387, 0.6798, 0.604], ["Ga", 0.8317, 0.1679, 0.5989], ["N", 0.1691, 0.6744, 0.5899], ["N", 0.3329, 0.0006, 0.5876], ["N", 0.1767, 0.1728, 0.5869], ["N", 0.3343, 0.5032, 0.5876], ["N", 0.4985, 0.8334, 0.588], ["N", 0.5104, 0.3384, 0.5892], ["N", 0.6673, 0.6688, 0.5895], ["N", 0.8324, 0.0, 0.5871], ["N", 0.6624, 0.1665, 0.5889], ["N", 0.8354, 0.5091, 0.5898], ["N", 0.0013, 0.839, 0.5869], ["N", 0.9996, 0.3377, 0.5865], ["Ga", 0.1669, 0.6681, 0.547], ["Ga", 0.3329, 0.9996, 0.5463], ["Ga", 0.169, 0.1673, 0.5454], ["Ga", 0.3344, 0.5012, 0.5458], ["Ga", 0.4999, 0.8336, 0.5463], ["Ga", 0.5023, 0.334, 0.5472], ["Ga", 0.6674, 0.6669, 0.5471], ["Ga", 0.8324, 0.9993, 0.5456], ["Ga", 0.6649, 0.1671, 0.5468], ["Ga", 0.8326, 0.501, 0.5476], ["Ga", 0.0, 0.8328, 0.5458], ["Ga", 0.9997, 0.3345, 0.5453], ["N", 0.0, 0.5, 0.5326], ["N", 0.1667, 0.8333, 0.5326], ["N", 0.0, 0.0, 0.5326], ["N", 0.1667, 0.3333, 0.5326], ["N", 0.3333, 0.6667, 0.5326], ["N", 0.3333, 0.1667, 0.5326], ["N", 0.5, 0.5, 0.5326], ["N", 0.6667, 0.8333, 0.5326], ["N", 0.5, 0.0, 0.5326], ["N", 0.6667, 0.3333, 0.5326], ["N", 0.8333, 0.6667, 0.5326], ["N", 0.8333, 0.1667, 0.5326], ["Ga", 0.0, 0.5, 0.4906], ["Ga", 0.1667, 0.8333, 0.4906], ["Ga", 0.0, 0.0, 0.4906], ["Ga", 0.1667, 0.3333, 0.4906], ["Ga", 0.3333, 0.6667, 0.4906], ["Ga", 0.3333, 0.1667, 0.4906], ["Ga", 0.5, 0.5, 0.4906], ["Ga", 0.6667, 0.8333, 0.4906], ["Ga", 0.5, 0.0, 0.4906], ["Ga", 0.6667, 0.3333, 0.4906], ["Ga", 0.8333, 0.6667, 0.4906], ["Ga", 0.8333, 0.1667, 0.4906], ["N", 0.1667, 0.6667, 0.4769], ["N", 0.3333, 1.0, 0.4769], ["N", 0.1667, 0.1667, 0.4769], ["N", 0.3333, 0.5, 0.4769], ["N", 0.5, 0.8333, 0.4769], ["N", 0.5, 0.3333, 0.4769], ["N", 0.6667, 0.6667, 0.4769], ["N", 0.8333, 1.0, 0.4769], ["N", 0.6667, 0.1667, 0.4769], ["N", 0.8333, 0.5, 0.4769], ["N", 0.0, 0.8333, 0.4769], ["N", 1.0, 0.3333, 0.4769], ["Ga", 0.1667, 0.6667, 0.4349], ["Ga", 0.3333, 1.0, 0.4349], ["Ga", 0.1667, 0.1667, 0.4349], ["Ga", 0.3333, 0.5, 0.4349], ["Ga", 0.5, 0.8333, 0.4349], ["Ga", 0.5, 0.3333, 0.4349], ["Ga", 0.6667, 0.6667, 0.4349], ["Ga", 0.8333, 1.0, 0.4349], ["Ga", 0.6667, 0.1667, 0.4349], ["Ga", 0.8333, 0.5, 0.4349], ["Ga", 0.0, 0.8333, 0.4349], ["Ga", 1.0, 0.3333, 0.4349], ["N", 0.0, 0.5, 0.4211], ["N", 0.1667, 0.8333, 0.4211], ["N", 0.0, 0.0, 0.4211], ["N", 0.1667, 0.3333, 0.4211], ["N", 0.3333, 0.6667, 0.4211], ["N", 0.3333, 0.1667, 0.4211], ["N", 0.5, 0.5, 0.4211], ["N", 0.6667, 0.8333, 0.4211], ["N", 0.5, 0.0, 0.4211], ["N", 0.6667, 0.3333, 0.4211], ["N", 0.8333, 0.6667, 0.4211], ["N", 0.8333, 0.1667, 0.4211], ["Ga", 0.0, 0.5, 0.3791], ["Ga", 0.1667, 0.8333, 0.3791], ["Ga", 0.0, 0.0, 0.3791], ["Ga", 0.1667, 0.3333, 0.3791], ["Ga", 0.3333, 0.6667, 0.3791], ["Ga", 0.3333, 0.1667, 0.3791], ["Ga", 0.5, 0.5, 0.3791], ["Ga", 0.6667, 0.8333, 0.3791], ["Ga", 0.5, 0.0, 0.3791], ["Ga", 0.6667, 0.3333, 0.3791], ["Ga", 0.8333, 0.6667, 0.3791], ["Ga", 0.8333, 0.1667, 0.3791], ["N", 0.1667, 0.6667, 0.3654], ["N", 0.3333, 1.0, 0.3654], ["N", 0.1667, 0.1667, 0.3654], ["N", 0.3333, 0.5, 0.3654], ["N", 0.5, 0.8333, 0.3654], ["N", 0.5, 0.3333, 0.3654], ["N", 0.6667, 0.6667, 0.3654], ["N", 0.8333, 1.0, 0.3654], ["N", 0.6667, 0.1667, 0.3654], ["N", 0.8333, 0.5, 0.3654], ["N", 0.0, 0.8333, 0.3654], ["N", 1.0, 0.3333, 0.3654], ["H", 0.3333, 1.0, 0.3435], ["H", 0.1667, 0.1667, 0.3435], ["H", 0.3333, 0.5, 0.3435], ["H", 0.5, 0.8333, 0.3435], ["H", 0.6667, 0.6667, 0.3435], ["H", 0.6667, 0.1667, 0.3435], ["H", 0.8333, 0.5, 0.3435], ["H", 0.0, 0.8333, 0.3435], ["H", 1.0, 0.3333, 0.3435], ["Ga", 0.0028, 0.4976, 0.0022], ["Ga", 0.1674, 0.8327, 0.0056], ["Ga", 0.9982, 0.0009, 0.9993], ["Ga", 0.1625, 0.3295, 0.9981], ["Ga", 0.3358, 0.6743, 0.998], ["Ga", 0.329, 0.1668, 0.9992], ["Ga", 0.5026, 0.503, 0.9969], ["Ga", 0.6698, 0.8324, 0.0012], ["Ga", 0.5004, 0.9933, 0.0067], ["Ga", 0.6644, 0.3251, 0.9998], ["Ga", 0.8334, 0.6572, 0.9969], ["Ga", 0.8344, 0.1644, 0.0022], ["N", 0.1688, 0.6679, 0.015], ["N", 0.3352, 0.0004, 0.0138], ["N", 0.1648, 0.1654, 0.0143], ["N", 0.3327, 0.5022, 0.0106], ["N", 0.5014, 0.8296, 0.0162], ["N", 0.4989, 0.3325, 0.0119], ["N", 0.6719, 0.6634, 0.0126], ["N", 0.8322, 0.9978, 0.0154], ["N", 0.6656, 0.1613, 0.0154], ["N", 0.8314, 0.4924, 0.0136], ["N", 0.9979, 0.8301, 0.0119], ["N", 0.0011, 0.3323, 0.0149], ["Ga", 0.1678, 0.666, 0.0566], ["Ga", 0.3336, 0.0015, 0.0569], ["Ga", 0.1659, 0.1669, 0.0555], ["Ga", 0.3333, 0.5001, 0.054], ["Ga", 0.5002, 0.8314, 0.0571], ["Ga", 0.4999, 0.3339, 0.0547], ["Ga", 0.6673, 0.6654, 0.0548], ["Ga", 0.833, 0.9995, 0.0563], ["Ga", 0.6681, 0.1674, 0.057], ["Ga", 0.8329, 0.4994, 0.0554], ["Ga", 0.9975, 0.8328, 0.0554], ["Ga", 0.001, 0.3331, 0.0562], ["N", 0.0, 0.5, 0.0695], ["N", 0.1667, 0.8333, 0.0695], ["N", 0.0, 0.0, 0.0695], ["N", 0.1667, 0.3333, 0.0695], ["N", 0.3333, 0.6667, 0.0695], ["N", 0.3333, 0.1667, 0.0695], ["N", 0.5, 0.5, 0.0695], ["N", 0.6667, 0.8333, 0.0695], ["N", 0.5, 0.0, 0.0695], ["N", 0.6667, 0.3333, 0.0695], ["N", 0.8333, 0.6667, 0.0695], ["N", 0.8333, 0.1667, 0.0695], ["Ga", 0.0, 0.5, 0.1115], ["Ga", 0.1667, 0.8333, 0.1115], ["Ga", 0.0, 0.0, 0.1115], ["Ga", 0.1667, 0.3333, 0.1115], ["Ga", 0.3333, 0.6667, 0.1115], ["Ga", 0.3333, 0.1667, 0.1115], ["Ga", 0.5, 0.5, 0.1115], ["Ga", 0.6667, 0.8333, 0.1115], ["Ga", 0.5, 0.0, 0.1115], ["Ga", 0.6667, 0.3333, 0.1115], ["Ga", 0.8333, 0.6667, 0.1115], ["Ga", 0.8333, 0.1667, 0.1115], ["N", 0.1667, 0.6667, 0.1252], ["N", 0.3333, 1.0, 0.1252], ["N", 0.1667, 0.1667, 0.1252], ["N", 0.3333, 0.5, 0.1252], ["N", 0.5, 0.8333, 0.1252], ["N", 0.5, 0.3333, 0.1252], ["N", 0.6667, 0.6667, 0.1252], ["N", 0.8333, 1.0, 0.1252], ["N", 0.6667, 0.1667, 0.1252], ["N", 0.8333, 0.5, 0.1252], ["N", 0.0, 0.8333, 0.1252], ["N", 1.0, 0.3333, 0.1252], ["Ga", 0.1667, 0.6667, 0.1672], ["Ga", 0.3333, 1.0, 0.1672], ["Ga", 0.1667, 0.1667, 0.1672], ["Ga", 0.3333, 0.5, 0.1672], ["Ga", 0.5, 0.8333, 0.1672], ["Ga", 0.5, 0.3333, 0.1672], ["Ga", 0.6667, 0.6667, 0.1672], ["Ga", 0.8333, 1.0, 0.1672], ["Ga", 0.6667, 0.1667, 0.1672], ["Ga", 0.8333, 0.5, 0.1672], ["Ga", 0.0, 0.8333, 0.1672], ["Ga", 1.0, 0.3333, 0.1672], ["N", 0.0, 0.5, 0.1809], ["N", 0.1667, 0.8333, 0.1809], ["N", 0.0, 0.0, 0.1809], ["N", 0.1667, 0.3333, 0.1809], ["N", 0.3333, 0.6667, 0.1809], ["N", 0.3333, 0.1667, 0.1809], ["N", 0.5, 0.5, 0.1809], ["N", 0.6667, 0.8333, 0.1809], ["N", 0.5, 0.0, 0.1809], ["N", 0.6667, 0.3333, 0.1809], ["N", 0.8333, 0.6667, 0.1809], ["N", 0.8333, 0.1667, 0.1809], ["Ga", 0.0, 0.5, 0.2229], ["Ga", 0.1667, 0.8333, 0.2229], ["Ga", 0.0, 0.0, 0.2229], ["Ga", 0.1667, 0.3333, 0.2229], ["Ga", 0.3333, 0.6667, 0.2229], ["Ga", 0.3333, 0.1667, 0.2229], ["Ga", 0.5, 0.5, 0.2229], ["Ga", 0.6667, 0.8333, 0.2229], ["Ga", 0.5, 0.0, 0.2229], ["Ga", 0.6667, 0.3333, 0.2229], ["Ga", 0.8333, 0.6667, 0.2229], ["Ga", 0.8333, 0.1667, 0.2229], ["N", 0.1667, 0.6667, 0.2367], ["N", 0.3333, 1.0, 0.2367], ["N", 0.1667, 0.1667, 0.2367], ["N", 0.3333, 0.5, 0.2367], ["N", 0.5, 0.8333, 0.2367], ["N", 0.5, 0.3333, 0.2367], ["N", 0.6667, 0.6667, 0.2367], ["N", 0.8333, 1.0, 0.2367], ["N", 0.6667, 0.1667, 0.2367], ["N", 0.8333, 0.5, 0.2367], ["N", 0.0, 0.8333, 0.2367], ["N", 1.0, 0.3333, 0.2367], ["H", 0.3333, 1.0, 0.2585], ["H", 0.1667, 0.1667, 0.2585], ["H", 0.3333, 0.5, 0.2585], ["H", 0.5, 0.8333, 0.2585], ["H", 0.6667, 0.6667, 0.2585], ["H", 0.6667, 0.1667, 0.2585], ["H", 0.8333, 0.5, 0.2585], ["H", 0.0, 0.8333, 0.2585], ["H", 1.0, 0.3333, 0.2585], ["O", 0.8478, 0.1783, 0.9628], ["O", 0.6466, 0.4939, 0.9014], ["Ta", 0.9704, 0.5758, 0.9359], ["Ge", 0.8797, 0.3928, 0.6625], ["O", 0.5038, 0.4823, 0.7707], ["O", 0.1212, 0.3737, 0.8835], ["Ta", 0.1507, 0.4021, 0.7179], ["O", 0.1979, 0.7464, 0.8015], ["Ta", 0.5029, 0.8024, 0.9348], ["Ge", 0.9891, 0.1919, 0.6558], ["Ge", 0.6113, 0.0321, 0.7975], ["O", 0.3424, 0.5774, 0.9229], ["Ta", 0.3023, 0.4106, 0.7863], ["O", 0.6453, 0.8429, 0.6411], ["O", 0.3597, 0.7644, 0.9635], ["O", 0.2954, 0.0318, 0.9096], ["O", 0.6218, 0.8117, 0.9642], ["O", 0.9174, 0.5803, 0.7754], ["O", 0.8529, 0.6105, 0.9594], ["O", 0.1889, 0.187, 0.8608], ["O", 0.3703, 0.3847, 0.8216], ["Ta", 0.7197, 0.2011, 0.9332], ["O", 0.6187, 0.1697, 0.8171], ["O", 0.8787, 0.3062, 0.8005], ["Ge", 0.9155, 0.8504, 0.7377], ["Ge", 0.3564, 0.3383, 0.8571], ["Ge", 0.8751, 0.0827, 0.7158], ["O", 0.0096, 0.0536, 0.807], ["O", 0.1915, 0.5774, 0.7012], ["O", 0.3682, 0.8103, 0.9024], ["O", 0.0399, 0.2059, 0.7276], ["O", 0.072, 0.937, 0.7567], ["O", 0.1332, 0.2937, 0.9599], ["Ta", 0.2466, 0.5627, 0.8877], ["Ta", 0.5011, 0.5212, 0.918], ["Ge", 0.4973, 0.8267, 0.6571], ["O", 0.9952, 0.4106, 0.7397], ["O", 0.1495, 0.898, 0.6405], ["O", 0.7072, 0.4115, 0.7445], ["Ta", 0.6833, 0.5214, 0.7714], ["O", 0.3555, 0.8354, 0.7357], ["Ge", 0.0178, 0.6602, 0.8066], ["O", 0.9558, 0.9775, 0.8656], ["O", 0.2754, 0.1049, 0.963], ["O", 0.5674, 0.0408, 0.7611], ["O", 0.5185, 0.5124, 0.9577], ["O", 0.2214, 0.0299, 0.8118], ["O", 0.0234, 0.0606, 0.637], ["O", 0.1819, 0.0424, 0.6839], ["O", 0.4757, 0.2809, 0.8608], ["O", 0.3431, 0.5957, 0.7966], ["O", 0.2551, 0.8306, 0.681], ["Ta", 0.5312, 0.9909, 0.722], ["O", 0.8533, 0.3939, 0.9214], ["O", 0.8489, 0.1838, 0.6375], ["O", 0.9496, 0.9912, 0.962], ["O", 0.1597, 0.338, 0.6383], ["O", 0.4627, 0.4708, 0.6406], ["O", 0.8731, 0.7618, 0.6409], ["O", 0.8206, 0.9377, 0.7375], ["Ge", 0.2175, 0.7375, 0.7125], ["O", 0.1105, 0.3127, 0.7966], ["O", 0.1081, 0.6112, 0.9005], ["O", 0.7307, 0.1029, 0.713], ["O", 0.7726, 0.0362, 0.7963], ["Ta", 0.999, 0.9081, 0.6647], ["Ge", 0.3213, 0.4717, 0.6554], ["O", 0.3792, 0.3165, 0.9168], ["O", 0.8633, 0.468, 0.6947], ["O", 0.6903, 0.4551, 0.8085], ["Ta", 0.3238, 0.0211, 0.6683], ["O", 0.7203, 0.3383, 0.6445], ["O", 0.015, 0.5147, 0.6411], ["O", 0.7852, 0.6959, 0.7528], ["O", 0.6501, 0.2578, 0.9631], ["O", 0.0573, 0.6968, 0.7282], ["Ge", 0.2625, 0.1512, 0.9283], ["O", 0.0982, 0.1259, 0.9164], ["O", 0.1511, 0.8668, 0.8644], ["O", 0.2728, 0.4632, 0.7469], ["O", 0.4878, 0.8779, 0.8146], ["O", 0.5897, 0.2004, 0.9065], ["O", 0.9551, 0.5325, 0.8323], ["O", 0.5914, 0.7202, 0.912], ["O", 0.0847, 0.7832, 0.93], ["Ge", 0.6143, 0.3377, 0.8847], ["O", 0.2785, 0.4008, 0.689], ["O", 0.4642, 0.0849, 0.6996], ["O", 0.9791, 0.3131, 0.6811], ["O", 0.6026, 0.9999, 0.9321], ["O", 0.2906, 0.6566, 0.8518], ["Ge", 0.3308, 0.721, 0.816], ["O", 0.0551, 0.5307, 0.9639], ["Ta", 0.2175, 0.8442, 0.9005], ["Ta", 0.0117, 0.167, 0.8786], ["Ge", 0.9852, 0.1468, 0.9449], ["O", 0.3964, 0.4903, 0.8771], ["O", 0.3533, 0.6492, 0.6443], ["Ge", 0.9371, 0.1817, 0.8077], ["O", 0.2657, 0.2289, 0.7684], ["O", 0.934, 0.8204, 0.7009], ["O", 0.5215, 0.8523, 0.6935], ["O", 0.9676, 0.7834, 0.8189], ["O", 0.7541, 0.353, 0.8644], ["O", 0.3873, 0.1568, 0.6393], ["O", 0.9238, 0.0443, 0.6813], ["Ge", 0.146, 0.0725, 0.7826], ["Ta", 0.0735, 0.9497, 0.8395], ["O", 0.9266, 0.1895, 0.8463], ["Ta", 0.9093, 0.5097, 0.7339], ["Ta", 0.7757, 0.3575, 0.8244], ["O", 0.892, 0.1534, 0.9119], ["O", 0.4498, 0.9449, 0.6412]]}, "structure_after_r2scan": {"lattice_angstrom": [[9.567, 5.524, 0.0], [-9.567, 5.524, 0.0], [0.0, 0.0, 46.603]], "sites_fractional": [["Ga", 0.0002, 0.5038, 0.6024], ["Ga", 0.1633, 0.8416, 0.6031], ["Ga", 0.0037, 0.0074, 0.5984], ["Ga", 0.1645, 0.3338, 0.5979], ["Ga", 0.3321, 0.6666, 0.6016], ["Ga", 0.3415, 0.1703, 0.6023], ["Ga", 0.4998, 0.4993, 0.6022], ["Ga", 0.6652, 0.8351, 0.6024], ["Ga", 0.4943, 0.9973, 0.6021], ["Ga", 0.6745, 0.3363, 0.6059], ["Ga", 0.837, 0.6783, 0.604], ["Ga", 0.8307, 0.1675, 0.5992], ["N", 0.1682, 0.6738, 0.59], ["N", 0.3319, 0.0001, 0.5877], ["N", 0.1755, 0.1722, 0.587], ["N", 0.333, 0.5024, 0.5877], ["N", 0.4972, 0.8323, 0.5881], ["N", 0.5086, 0.3372, 0.5893], ["N", 0.6661, 0.6683, 0.5895], ["N", 0.8316, 0.9999, 0.5874], ["N", 0.6615, 0.1652, 0.5889], ["N", 0.8345, 0.5084, 0.5898], ["N", 1.0, 0.8384, 0.587], ["N", 0.9989, 0.3369, 0.5866], ["Ga", 0.1669, 0.6681, 0.5471], ["Ga", 0.3328, 0.9996, 0.5464], ["Ga", 0.1689, 0.1673, 0.5455], ["Ga", 0.3342, 0.5011, 0.5459], ["Ga", 0.4997, 0.8335, 0.5464], ["Ga", 0.5021, 0.3338, 0.5473], ["Ga", 0.6673, 0.6669, 0.5472], ["Ga", 0.8323, 0.9994, 0.5458], ["Ga", 0.6648, 0.1668, 0.5468], ["Ga", 0.8326, 0.5011, 0.5476], ["Ga", 0.9998, 0.8328, 0.5459], ["Ga", 0.9996, 0.3344, 0.5454], ["N", 0.0, 0.5, 0.5326], ["N", 0.1667, 0.8333, 0.5326], ["N", 0.0, 0.0, 0.5326], ["N", 0.1667, 0.3333, 0.5326], ["N", 0.3333, 0.6667, 0.5326], ["N", 0.3333, 0.1667, 0.5326], ["N", 0.5, 0.5, 0.5326], ["N", 0.6667, 0.8333, 0.5326], ["N", 0.5, 0.0, 0.5326], ["N", 0.6667, 0.3333, 0.5326], ["N", 0.8333, 0.6667, 0.5326], ["N", 0.8333, 0.1667, 0.5326], ["Ga", 0.0, 0.5, 0.4906], ["Ga", 0.1667, 0.8333, 0.4906], ["Ga", 0.0, 0.0, 0.4906], ["Ga", 0.1667, 0.3333, 0.4906], ["Ga", 0.3333, 0.6667, 0.4906], ["Ga", 0.3333, 0.1667, 0.4906], ["Ga", 0.5, 0.5, 0.4906], ["Ga", 0.6667, 0.8333, 0.4906], ["Ga", 0.5, 0.0, 0.4906], ["Ga", 0.6667, 0.3333, 0.4906], ["Ga", 0.8333, 0.6667, 0.4906], ["Ga", 0.8333, 0.1667, 0.4906], ["N", 0.1667, 0.6667, 0.4769], ["N", 0.3333, 1.0, 0.4769], ["N", 0.1667, 0.1667, 0.4769], ["N", 0.3333, 0.5, 0.4769], ["N", 0.5, 0.8333, 0.4769], ["N", 0.5, 0.3333, 0.4769], ["N", 0.6667, 0.6667, 0.4769], ["N", 0.8333, 1.0, 0.4769], ["N", 0.6667, 0.1667, 0.4769], ["N", 0.8333, 0.5, 0.4769], ["N", 0.0, 0.8333, 0.4769], ["N", 1.0, 0.3333, 0.4769], ["Ga", 0.1667, 0.6667, 0.4349], ["Ga", 0.3333, 1.0, 0.4349], ["Ga", 0.1667, 0.1667, 0.4349], ["Ga", 0.3333, 0.5, 0.4349], ["Ga", 0.5, 0.8333, 0.4349], ["Ga", 0.5, 0.3333, 0.4349], ["Ga", 0.6667, 0.6667, 0.4349], ["Ga", 0.8333, 1.0, 0.4349], ["Ga", 0.6667, 0.1667, 0.4349], ["Ga", 0.8333, 0.5, 0.4349], ["Ga", 0.0, 0.8333, 0.4349], ["Ga", 1.0, 0.3333, 0.4349], ["N", 0.0, 0.5, 0.4211], ["N", 0.1667, 0.8333, 0.4211], ["N", 0.0, 0.0, 0.4211], ["N", 0.1667, 0.3333, 0.4211], ["N", 0.3333, 0.6667, 0.4211], ["N", 0.3333, 0.1667, 0.4211], ["N", 0.5, 0.5, 0.4211], ["N", 0.6667, 0.8333, 0.4211], ["N", 0.5, 0.0, 0.4211], ["N", 0.6667, 0.3333, 0.4211], ["N", 0.8333, 0.6667, 0.4211], ["N", 0.8333, 0.1667, 0.4211], ["Ga", 0.0, 0.5, 0.3791], ["Ga", 0.1667, 0.8333, 0.3791], ["Ga", 0.0, 0.0, 0.3791], ["Ga", 0.1667, 0.3333, 0.3791], ["Ga", 0.3333, 0.6667, 0.3791], ["Ga", 0.3333, 0.1667, 0.3791], ["Ga", 0.5, 0.5, 0.3791], ["Ga", 0.6667, 0.8333, 0.3791], ["Ga", 0.5, 0.0, 0.3791], ["Ga", 0.6667, 0.3333, 0.3791], ["Ga", 0.8333, 0.6667, 0.3791], ["Ga", 0.8333, 0.1667, 0.3791], ["N", 0.1667, 0.6667, 0.3654], ["N", 0.3333, 1.0, 0.3654], ["N", 0.1667, 0.1667, 0.3654], ["N", 0.3333, 0.5, 0.3654], ["N", 0.5, 0.8333, 0.3654], ["N", 0.5, 0.3333, 0.3654], ["N", 0.6667, 0.6667, 0.3654], ["N", 0.8333, 1.0, 0.3654], ["N", 0.6667, 0.1667, 0.3654], ["N", 0.8333, 0.5, 0.3654], ["N", 0.0, 0.8333, 0.3654], ["N", 1.0, 0.3333, 0.3654], ["H", 0.3333, 1.0, 0.3435], ["H", 0.1667, 0.1667, 0.3435], ["H", 0.3333, 0.5, 0.3435], ["H", 0.5, 0.8333, 0.3435], ["H", 0.6667, 0.6667, 0.3435], ["H", 0.6667, 0.1667, 0.3435], ["H", 0.8333, 0.5, 0.3435], ["H", 0.0, 0.8333, 0.3435], ["H", 1.0, 0.3333, 0.3435], ["Ga", 0.0023, 0.4972, 0.002], ["Ga", 0.1676, 0.8326, 0.0043], ["Ga", 0.9975, 0.0, 0.9992], ["Ga", 0.1619, 0.3289, 0.998], ["Ga", 0.3356, 0.6743, 0.998], ["Ga", 0.3282, 0.1659, 0.999], ["Ga", 0.5019, 0.5021, 0.9969], ["Ga", 0.6693, 0.8322, 0.0009], ["Ga", 0.4999, 0.9928, 0.0055], ["Ga", 0.6638, 0.3241, 0.9997], ["Ga", 0.8326, 0.6566, 0.9969], ["Ga", 0.8339, 0.1641, 0.0021], ["N", 0.1683, 0.6679, 0.0148], ["N", 0.3349, 0.0, 0.0136], ["N", 0.1646, 0.1649, 0.0143], ["N", 0.3323, 0.5017, 0.0106], ["N", 0.5012, 0.8298, 0.0161], ["N", 0.4985, 0.3318, 0.0119], ["N", 0.6711, 0.663, 0.0126], ["N", 0.8317, 0.9976, 0.0153], ["N", 0.6652, 0.1604, 0.0154], ["N", 0.8309, 0.4918, 0.0136], ["N", 0.9979, 0.8295, 0.0119], ["N", 0.0008, 0.3321, 0.0149], ["Ga", 0.1676, 0.6662, 0.0564], ["Ga", 0.3336, 0.0013, 0.0565], ["Ga", 0.1658, 0.1668, 0.0553], ["Ga", 0.333, 0.5, 0.0539], ["Ga", 0.5003, 0.8318, 0.0569], ["Ga", 0.4997, 0.3338, 0.0545], ["Ga", 0.6673, 0.6655, 0.0547], ["Ga", 0.8328, 0.9995, 0.0561], ["Ga", 0.6678, 0.167, 0.0567], ["Ga", 0.8328, 0.4992, 0.0553], ["Ga", 0.9978, 0.8328, 0.0552], ["Ga", 0.001, 0.3331, 0.056], ["N", 0.0, 0.5, 0.0695], ["N", 0.1667, 0.8333, 0.0695], ["N", 0.0, 0.0, 0.0695], ["N", 0.1667, 0.3333, 0.0695], ["N", 0.3333, 0.6667, 0.0695], ["N", 0.3333, 0.1667, 0.0695], ["N", 0.5, 0.5, 0.0695], ["N", 0.6667, 0.8333, 0.0695], ["N", 0.5, 0.0, 0.0695], ["N", 0.6667, 0.3333, 0.0695], ["N", 0.8333, 0.6667, 0.0695], ["N", 0.8333, 0.1667, 0.0695], ["Ga", 0.0, 0.5, 0.1115], ["Ga", 0.1667, 0.8333, 0.1115], ["Ga", 0.0, 0.0, 0.1115], ["Ga", 0.1667, 0.3333, 0.1115], ["Ga", 0.3333, 0.6667, 0.1115], ["Ga", 0.3333, 0.1667, 0.1115], ["Ga", 0.5, 0.5, 0.1115], ["Ga", 0.6667, 0.8333, 0.1115], ["Ga", 0.5, 0.0, 0.1115], ["Ga", 0.6667, 0.3333, 0.1115], ["Ga", 0.8333, 0.6667, 0.1115], ["Ga", 0.8333, 0.1667, 0.1115], ["N", 0.1667, 0.6667, 0.1252], ["N", 0.3333, 1.0, 0.1252], ["N", 0.1667, 0.1667, 0.1252], ["N", 0.3333, 0.5, 0.1252], ["N", 0.5, 0.8333, 0.1252], ["N", 0.5, 0.3333, 0.1252], ["N", 0.6667, 0.6667, 0.1252], ["N", 0.8333, 1.0, 0.1252], ["N", 0.6667, 0.1667, 0.1252], ["N", 0.8333, 0.5, 0.1252], ["N", 0.0, 0.8333, 0.1252], ["N", 1.0, 0.3333, 0.1252], ["Ga", 0.1667, 0.6667, 0.1672], ["Ga", 0.3333, 1.0, 0.1672], ["Ga", 0.1667, 0.1667, 0.1672], ["Ga", 0.3333, 0.5, 0.1672], ["Ga", 0.5, 0.8333, 0.1672], ["Ga", 0.5, 0.3333, 0.1672], ["Ga", 0.6667, 0.6667, 0.1672], ["Ga", 0.8333, 1.0, 0.1672], ["Ga", 0.6667, 0.1667, 0.1672], ["Ga", 0.8333, 0.5, 0.1672], ["Ga", 0.0, 0.8333, 0.1672], ["Ga", 1.0, 0.3333, 0.1672], ["N", 0.0, 0.5, 0.1809], ["N", 0.1667, 0.8333, 0.1809], ["N", 0.0, 0.0, 0.1809], ["N", 0.1667, 0.3333, 0.1809], ["N", 0.3333, 0.6667, 0.1809], ["N", 0.3333, 0.1667, 0.1809], ["N", 0.5, 0.5, 0.1809], ["N", 0.6667, 0.8333, 0.1809], ["N", 0.5, 0.0, 0.1809], ["N", 0.6667, 0.3333, 0.1809], ["N", 0.8333, 0.6667, 0.1809], ["N", 0.8333, 0.1667, 0.1809], ["Ga", 0.0, 0.5, 0.2229], ["Ga", 0.1667, 0.8333, 0.2229], ["Ga", 0.0, 0.0, 0.2229], ["Ga", 0.1667, 0.3333, 0.2229], ["Ga", 0.3333, 0.6667, 0.2229], ["Ga", 0.3333, 0.1667, 0.2229], ["Ga", 0.5, 0.5, 0.2229], ["Ga", 0.6667, 0.8333, 0.2229], ["Ga", 0.5, 0.0, 0.2229], ["Ga", 0.6667, 0.3333, 0.2229], ["Ga", 0.8333, 0.6667, 0.2229], ["Ga", 0.8333, 0.1667, 0.2229], ["N", 0.1667, 0.6667, 0.2367], ["N", 0.3333, 1.0, 0.2367], ["N", 0.1667, 0.1667, 0.2367], ["N", 0.3333, 0.5, 0.2367], ["N", 0.5, 0.8333, 0.2367], ["N", 0.5, 0.3333, 0.2367], ["N", 0.6667, 0.6667, 0.2367], ["N", 0.8333, 1.0, 0.2367], ["N", 0.6667, 0.1667, 0.2367], ["N", 0.8333, 0.5, 0.2367], ["N", 0.0, 0.8333, 0.2367], ["N", 1.0, 0.3333, 0.2367], ["H", 0.3333, 1.0, 0.2585], ["H", 0.1667, 0.1667, 0.2585], ["H", 0.3333, 0.5, 0.2585], ["H", 0.5, 0.8333, 0.2585], ["H", 0.6667, 0.6667, 0.2585], ["H", 0.6667, 0.1667, 0.2585], ["H", 0.8333, 0.5, 0.2585], ["H", 0.0, 0.8333, 0.2585], ["H", 1.0, 0.3333, 0.2585], ["O", 0.8459, 0.1773, 0.9628], ["O", 0.6438, 0.4907, 0.9013], ["Ta", 0.9677, 0.5746, 0.9358], ["Ge", 0.8763, 0.383, 0.6617], ["O", 0.4976, 0.4745, 0.771], ["O", 0.1176, 0.3704, 0.8836], ["Ta", 0.147, 0.3972, 0.7179], ["O", 0.1899, 0.738, 0.8014], ["Ta", 0.5011, 0.8007, 0.9346], ["Ge", 0.9898, 0.1883, 0.6561], ["Ge", 0.6056, 0.0241, 0.7977], ["O", 0.34, 0.5744, 0.9234], ["Ta", 0.2962, 0.4027, 0.7865], ["O", 0.644, 0.8455, 0.6412], ["O", 0.3595, 0.7664, 0.9638], ["O", 0.2904, 0.0268, 0.9091], ["O", 0.6198, 0.8089, 0.964], ["O", 0.9099, 0.5741, 0.7748], ["O", 0.8505, 0.6092, 0.9596], ["O", 0.1857, 0.1857, 0.8616], ["O", 0.365, 0.3797, 0.8219], ["Ta", 0.7176, 0.1996, 0.9331], ["O", 0.6112, 0.1602, 0.8176], ["O", 0.8704, 0.2964, 0.7998], ["Ge", 0.9053, 0.8457, 0.7378], ["Ge", 0.3532, 0.3353, 0.8574], ["Ge", 0.8699, 0.0812, 0.7158], ["O", 0.0034, 0.0467, 0.8071], ["O", 0.1909, 0.5742, 0.7016], ["O", 0.3671, 0.8082, 0.9025], ["O", 0.0355, 0.2004, 0.728], ["O", 0.0627, 0.9308, 0.7566], ["O", 0.1312, 0.2918, 0.9599], ["Ta", 0.2444, 0.558, 0.8877], ["Ta", 0.4988, 0.5183, 0.9181], ["Ge", 0.4946, 0.8258, 0.6573], ["O", 0.9906, 0.4059, 0.7395], ["O", 0.1439, 0.8927, 0.6407], ["O", 0.7011, 0.4075, 0.7436], ["Ta", 0.6776, 0.5149, 0.7712], ["O", 0.3497, 0.8326, 0.7356], ["Ge", 0.0096, 0.6503, 0.806], ["O", 0.9508, 0.9719, 0.8653], ["O", 0.2757, 0.104, 0.9628], ["O", 0.5645, 0.0361, 0.7613], ["O", 0.5169, 0.5102, 0.9579], ["O", 0.2121, 0.0177, 0.8118], ["O", 0.0203, 0.0567, 0.6373], ["O", 0.1741, 0.0329, 0.6847], ["O", 0.4725, 0.2779, 0.861], ["O", 0.3357, 0.588, 0.7966], ["O", 0.2491, 0.8238, 0.6805], ["Ta", 0.526, 0.9868, 0.7221], ["O", 0.8494, 0.3921, 0.9214], ["O", 0.8514, 0.1872, 0.638], ["O", 0.9473, 0.9902, 0.9621], ["O", 0.1599, 0.335, 0.6386], ["O", 0.4637, 0.4735, 0.6408], ["O", 0.8672, 0.7571, 0.641], ["O", 0.812, 0.9349, 0.7373], ["Ge", 0.2124, 0.7328, 0.7124], ["O", 0.1047, 0.3061, 0.797], ["O", 0.1066, 0.6083, 0.9011], ["O", 0.7261, 0.1022, 0.7124], ["O", 0.7657, 0.0264, 0.7972], ["Ta", 0.9917, 0.9021, 0.6651], ["Ge", 0.3206, 0.4702, 0.6557], ["O", 0.3758, 0.3134, 0.9165], ["O", 0.8586, 0.4572, 0.6939], ["O", 0.6836, 0.4452, 0.8082], ["Ta", 0.3177, 0.0158, 0.6685], ["O", 0.7169, 0.3345, 0.644], ["O", 0.0126, 0.5091, 0.6411], ["O", 0.7763, 0.6926, 0.7534], ["O", 0.6473, 0.2547, 0.9633], ["O", 0.0504, 0.6905, 0.7274], ["Ge", 0.2599, 0.1473, 0.928], ["O", 0.0955, 0.1228, 0.9166], ["O", 0.142, 0.8572, 0.8644], ["O", 0.2676, 0.4565, 0.7471], ["O", 0.4803, 0.8702, 0.8145], ["O", 0.5849, 0.198, 0.9069], ["O", 0.9493, 0.5231, 0.8318], ["O", 0.5891, 0.7174, 0.912], ["O", 0.0848, 0.7818, 0.9307], ["Ge", 0.6116, 0.3342, 0.8846], ["O", 0.2799, 0.4, 0.6894], ["O", 0.4565, 0.0793, 0.6998], ["O", 0.9803, 0.3079, 0.6815], ["O", 0.6015, 0.9979, 0.9318], ["O", 0.2841, 0.6515, 0.8517], ["Ge", 0.3235, 0.7137, 0.8158], ["O", 0.0518, 0.5285, 0.9638], ["Ta", 0.2138, 0.8386, 0.9003], ["Ta", 0.0087, 0.1622, 0.8782], ["Ge", 0.9832, 0.1453, 0.9446], ["O", 0.3941, 0.4887, 0.8773], ["O", 0.3524, 0.6482, 0.6444], ["Ge", 0.9309, 0.1742, 0.8077], ["O", 0.2617, 0.2211, 0.769], ["O", 0.9238, 0.8135, 0.7012], ["O", 0.5178, 0.8485, 0.6937], ["O", 0.9565, 0.7709, 0.8189], ["O", 0.7492, 0.3459, 0.8643], ["O", 0.3776, 0.1537, 0.64], ["O", 0.9187, 0.0396, 0.6814], ["Ge", 0.1394, 0.0643, 0.7827], ["Ta", 0.0628, 0.9369, 0.8391], ["O", 0.9217, 0.1858, 0.8463], ["Ta", 0.9028, 0.5027, 0.7329], ["Ta", 0.769, 0.3483, 0.8241], ["O", 0.89, 0.1512, 0.9118], ["O", 0.4459, 0.9431, 0.6412]]}, "definitions": "The barrier for holes is the channel's valence edge less the insulator's, and that for electrons is the insulator's conduction edge less the channel's. By our own rule, the glass's valence edge passes over one filled level for every 20 anions, which in oxides usually puts it 0.2 to 0.7 eV under the highest, and with nitrogen can put it further. Its conduction edge passes over up to as many empty levels that are spread over fewer than ten atoms.", "run_times": ["r²SCAN and HSE06 on the channel's crystal (4 atoms): 11 s on 16 vCPUs (Intel Xeon).", "melt, quench and vibrations of the glass with PET-MAD, 6 runs (104 atoms): 2,083 to 2,254 s each on 4 vCPUs (AMD EPYC).", "r²SCAN relaxation of the glass in the DFT code, 6 runs (104 atoms): 156 to 1,776 s each on 16 vCPUs (AMD EPYC, Intel Xeon).", "levels of the glass in the DFT code, once with HSE06 and twice with dielectric-dependent PBE0, 6 runs (104 atoms): 282 to 1,200 s each on 16 vCPUs (AMD EPYC, Intel Xeon).", "melt and quench of the insulator on the channel with PET-MAD, 10 runs (281 atoms): 874 to 1,726 s each on 16 vCPUs (AMD EPYC, Intel Xeon).", "r²SCAN relaxation of the stack in the DFT code, 10 runs (371 atoms): 359 to 743 s each on 16 vCPUs (AMD EPYC, Intel Xeon)."]}